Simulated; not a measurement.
{"formula": "Pb4Zr3TiO12", "space_group": "I4mm", "property": "Pockels effect", "method": {"name": "r²SCAN perturbation theory for χ⁽²⁾, the Raman tensors, the Born charges and the vibrations at Γ, in a clamped cell at 0 K and at low optical frequency", "program": "The DFT code, with our own scripts for combining those by Veithen, Gonze and Ghosez's formula", "known_error": "In our tests of χ⁽²⁾, from which the electrons' part follows, on 17 crystals with gaps over 1.5 eV in r²SCAN, a main entry was typically 15% from the one measured with infrared light and at worst 3 times it, in NaNO₂, and small entries were far rougher."}, "notes": ["The electrons' response keeps r²SCAN's own gap, which is about 2.7 eV on its k-mesh, though a mesh can miss the band edges. The electrons' part of r doesn't rest on the vibrations, and is given for its own best directions.", "Where a cation has a lone pair, as Pb, Bi and Sn can, r²SCAN can greatly overstate the polar distortion, as it did in PbTiO₃ and Sn₂P₂S₆.", "The values leave out spin–orbit coupling.", "The remaining notes are on the crystal's structure and ground state.", "The gap in r²SCAN is typically 20 to 30% too narrow, by our tests.", "With spin–orbit coupling a gap in r²SCAN is usually too narrow, so it needn't be nearer the real one than the gap without."], "structure": {"cell": {"a": 8.148, "c": 8.56}, "sites": [["Pb", "8c", 0.2385, 0.2385, 0], ["Zr", "2a", 0, 0, 0.2901], ["Zr", "4b", 0, 0.5, 0.2836], ["Ti", "2a", 0, 0, 0.774], ["O", "2a", 0, 0, 0.0598], ["O", "2a", 0, 0, 0.57], ["O", "4b", 0, 0.5, 0.0535], ["O", "8d", 0.2405, 0, 0.8204], ["O", "8d", 0.2511, 0, 0.3276]], "relaxed_in": "r²SCAN", "starting_structure": "an ordered model of a disordered alloy, made by putting other elements into a structure from the Materials Project or the Crystallography Open Database and relaxing it with the learned potential PET-OMat"}, "values": {"largest_r_pm_per_V": null, "largest_n3r_pm_per_V": null, "largest_n3r_over_the_permittivity_along_the_field_pm_per_V": null, "largest_electrons_part_pm_per_V": 1.25, "refractive_indices_for_light_polarised": {"across c": 2.401, "along c": 2.34}}, "ground_state": {"method": "r²SCAN", "program": "dft", "energy_above_hull_meV_per_atom": 40, "magnetic_order": "none"}, "notes_on_the_results": {"notes": ["No r is given. A vibration at Γ is imaginary, at 60i cm⁻¹, so in r²SCAN the crystal would distort, unless zero-point motion or heat holds it. The ions' response is given only at a minimum. That vibration's kinetic energy is 68% O and 26% Pb. Moving the atoms along the vibration at 60i cm⁻¹ would lower the space group to Cm, or further, depending on how its components are combined.", "The remaining notes are on the crystal's structure and ground state.", "Another structure of this formula, one from the Materials Project in space group Pm, lies 9 meV per atom below the crystal."]}, "run_times": {"this_property": ["r²SCAN DFPT Raman tensors and χ⁽²⁾ with their ground state (20 atoms, 4×4×4 k-mesh, further k-points of its own for the field's response): 1.8 min on 16 vCPUs (AMD EPYC).", "r²SCAN DFPT Γ-point phonons, permittivity and Born charges with their ground state (20 atoms, 4×4×4 k-mesh, further k-points of its own for the field's response): 80 s on 16 vCPUs (AMD EPYC).", "Together these used 49 vCPU-minutes."]}}